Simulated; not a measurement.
{"formula": "NiPS3", "space_group": "C2/m", "property": "a magnetic insulator's quasiparticle gap, and each spin's band edges", "method": {"name": "spin-polarised G₀W₀, starting from the crystal as relaxed in r²SCAN+rVV10", "program": "VASP 6.6.1; our DFT code", "settings": {"start": "r²SCAN+U"}, "as_run": ["The shifts are those of like states in self-consistent r²SCAN+U, at the edges' k-points and others near them in energy. That run has a U of 4 eV, starts from the collinear filling of the d orbitals, and tries no other."], "by_quantity": ["band gap, least direct gap: G₀W₀ from r²SCAN+U", "band gap: G₀W₀ from r²SCAN+U with spin–orbit coupling"], "spin_orbit_shift_from": {"band gap": "r²SCAN+U"}, "in_general": "One step of many-body perturbation theory corrects each spin's band edges, in the ground state's magnetic order. Multiplets and phonons are left out, as is spin–orbit coupling unless named. Against 15 magnets' measured, mostly optical gaps, G₀W₀ from r²SCAN missed by 0.35 eV on average. From HSE06 it was near for Mn²⁺, and otherwise 0.8–1.8 eV too wide. In one more, nearly gapless in r²SCAN, both were far too narrow. VASP calculates every self-energy. Our own scripts extrapolate its results in mesh and basis, carry the basis's effect from state to state by a fit, interpolate between k-points, and add spin–orbit shifts from r²SCAN+U, or else PBEsol+U.", "caveats": ["In tests on several magnets, a second GW code with other pseudopotentials gave gaps up to 0.6 eV wider or narrower, which the stated numerical error doesn't cover."]}, "caution": "Some of these results are doubtful; see the notes after them.", "structure": {"cell": {"a": 5.806, "b": 10.053, "c": 6.628, "beta": 106.88}, "sites": [["Ni", "4g", 0, 0.1666, 0], ["P", "4i", 0.4424, 0, 0.8295], ["S", "4i", 0.2384, 0, 0.241], ["S", "8j", 0.2516, 0.3287, 0.2403]], "relaxed_in": "r²SCAN+rVV10", "starting_structure": "a calculated one from the Materials Project"}, "values": {"band_gap_by_G₀W₀_from_r²SCAN+U_in_eV": 3.37, "least_direct_gap_within_one_spin_by_G₀W₀_from_r²SCAN+U_in_eV": 3.41, "splitting_of_the_conduction_edge_between_the_spins_by_G₀W₀_from_r²SCAN+U_in_eV": 0, "splitting_of_the_valence_edge_between_the_spins_by_G₀W₀_from_r²SCAN+U_in_eV": 0, "edges_in_opposite_spins_by_G₀W₀_from_r²SCAN+U": false, "band_gap_of_the_r²SCAN+U_run_from_which_G₀W₀_starts_in_eV": 2.62, "margin_from_the_conduction_edge_up_to_the_lowest_empty_d_level_by_G₀W₀_from_r²SCAN+U_in_eV": 0, "band_gap_by_G₀W₀_from_r²SCAN+U_with_spin–orbit_coupling_in_eV": 3.37, "splitting_of_the_conduction_edge_between_the_spins_by_G₀W₀_from_r²SCAN+U_with_spin–orbit_coupling_in_eV": 0, "margin_from_the_conduction_edge_up_to_the_lowest_empty_d_level_by_G₀W₀_from_r²SCAN+U_with_spin–orbit_coupling_in_eV": 0}, "notes_on_the_results": {"notes": ["G₀W₀ from r²SCAN+U, by VASP, on its structure and magnetic order from r²SCAN+rVV10, with the screening's full dependence on frequency and without spin–orbit coupling or phonons. The start has a U of 3.5 eV on Ni, on which the result depends. G₀W₀'s self-energy takes that term's place.", "Band gap by G₀W₀: 3.37 eV, indirect. The least direct gap is 3.41 eV. That is in the zone of the magnetic cell, which is twice as large as the crystal's primitive cell and folds its bands. Other k-points, in another valley or along a flat band, lie so near an edge in energy that whether the gap is direct is too close to tell.", "By their charge within the atoms' spheres, at the nearest k-points that were calculated, the states at the top are 49% S p and 12% Ni d, and those at the bottom 64% Ni d. In these runs r²SCAN+U's own gap is 2.62 eV, and these two states lie 2.67 eV apart in it. The electrons' permittivity ε∞, in the RPA on r²SCAN+U's orbitals, is 5.7 on the finest mesh. The quasiparticles' weights Z are 0.76 at the top and 0.69 at the bottom.", "Convergence: meshes of 3 and 8 k-points, with the screening and the empty bands cut off at 100 eV, put the two edge states 3.73 eV apart. Extrapolating the mesh changes that by +0.02 eV, and extrapolating the basis by −0.39 eV. These steps are numerical, and only their sum is G₀W₀'s gap. The basis's effect was found on a coarse mesh, in the chemical cell with parallel spins, with cutoffs of up to 320 eV, and carried to these states by a fit on their orbitals. The gap's numerical error is about ±0.17 eV, mostly from the basis.", "With spin–orbit coupling and the spins along c, the gap is 3.37 eV. The shifts are those of like states in self-consistent r²SCAN+U, at the edges' k-points and others near them in energy. That run has a U of 4 eV, starts from the collinear filling of the d orbitals, and tries no other."], "on_the_method": {"caveats": ["Its least direct gap is in the zone of its magnetic cell, which is larger than the crystal's primitive cell and folds its bands, so an indirect gap can appear direct.", "The gap's numerical error is about ±0.17 eV, mostly from the basis."], "uncertainty_of_the_calculation": {"band gap": "0.17 eV"}}}, "run_times": {"this_calculation": ["Our DFT code, r²SCAN+rVV10 single point with band energies (20 atoms, 96 k-points, bands at 1 k-point, spin-polarised): 12 s on 16 vCPUs (AMD EPYC)."]}}